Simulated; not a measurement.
{"formula": "Ca(H2PO4)2·H2O", "space_group": "P-1", "property": "electronic permittivity and Born charges", "method": {"name": "HSE06 perturbation theory, with the ions held, on the structure from r²SCAN+rVV10", "program": "dft", "known_error": "In our tests of HSE06 on 19 crystals without moments, the electronic permittivity was typically 2% from the measured one, and at worst 35% too low, but no tested crystal was molecular or hydrogen-bonded."}, "notes": ["The indices and the reflectance, at normal incidence, hold well below the gap and above the vibrations, and the polarisability is by Clausius and Mossotti's relation. A single permittivity is a mean over directions, and the single index and the reflectance follow from the mean electronic permittivity. The principal indices are listed lowest first, and the birefringence is their spread.", "Tensors have x along a and y in the plane of a and b, and a Born tensor is that of the atom at its site's listed position, with a row for each direction of the field. An element's sites are numbered in the structure's order.", "The structure's stability wasn't tested in HSE06.", "The remaining notes are on the crystal's structure and ground state.", "The gap in r²SCAN+rVV10 is typically 20 to 30% too narrow, by our tests."], "structure": {"cell": {"a": 5.582, "b": 6.139, "c": 11.851, "alpha": 93.12, "beta": 96.38, "gamma": 114.05}, "sites": [["Ca", "2i", 0.0388, 0.2746, 0.1035], ["H", "2i", 0.0462, 0.2147, 0.4922], ["H", "2i", 0.0494, 0.639, 0.3079], ["H", "2i", 0.1611, 0.618, 0.6948], ["H", "2i", 0.3105, 0.4338, 0.7927], ["H", "2i", 0.3416, 0.7928, 0.522], ["H", "2i", 0.4363, 0.0452, 0.1954], ["P", "2i", 0.2708, 0.1136, 0.3738], ["P", "2i", 0.4692, 0.2226, 0.902], ["O", "2i", 0.0698, 0.5015, 0.7458], ["O", "2i", 0.1504, 0.2763, 0.4288], ["O", "2i", 0.1735, 0.8716, 0.4216], ["O", "2i", 0.2143, 0.0984, 0.2456], ["O", "2i", 0.2384, 0.1593, 0.9671], ["O", "2i", 0.253, 0.6718, 0.0348], ["O", "2i", 0.4061, 0.9779, 0.8281], ["O", "2i", 0.4178, 0.7538, 0.594], ["O", "2i", 0.4787, 0.4153, 0.817]], "relaxed_in": "r²SCAN+rVV10", "starting_structure": "a measured one from the Crystallography Open Database"}, "values": {"electronic_permittivity": 2.29, "refractive_index": 1.51, "principal_refractive_indices": [1.491, 1.517, 1.535], "birefringence": 0.044, "reflectance_below_the_gap": 0.042, "electronic_polarisability_Å3_per_formula_unit": 13.2, "electronic_permittivity_tensor": [[2.34, 0.01, -0.02], [0.01, 2.25, -0.04], [-0.02, -0.04, 2.29]], "born_charges_e": [{"site": "Ca", "mean": 2.44, "tensor": [[2.53, 0.09, 0.02], [0.15, 2.48, -0.08], [0.07, -0.11, 2.33]]}, {"site": "H1", "mean": 0.77, "tensor": [[0.9, 0.35, -0.6], [0.24, 0.47, -0.23], [-0.57, -0.34, 0.93]]}, {"site": "H2", "mean": 0.63, "tensor": [[0.33, 0.07, 0.06], [0.06, 0.87, 0.45], [0.06, 0.43, 0.68]]}, {"site": "H3", "mean": 0.58, "tensor": [[0.58, 0.14, -0.12], [0.14, 0.64, -0.19], [-0.12, -0.18, 0.51]]}, {"site": "H4", "mean": 0.77, "tensor": [[1.29, -0.26, 0.38], [-0.42, 0.45, -0.16], [0.54, -0.14, 0.56]]}, {"site": "H5", "mean": 0.75, "tensor": [[0.77, -0.26, 0.61], [-0.22, 0.47, -0.23], [0.53, -0.31, 1.01]]}, {"site": "H6", "mean": 0.81, "tensor": [[1.4, -0.2, -0.46], [-0.33, 0.36, 0.12], [-0.78, 0.13, 0.68]]}, {"site": "P1", "mean": 3.25, "tensor": [[3.22, 0.02, -0.23], [0.04, 2.99, -0.2], [-0.05, -0.21, 3.53]]}, {"site": "P2", "mean": 3.24, "tensor": [[3.35, -0.08, -0.02], [0.16, 3.41, -0.07], [-0.03, 0.08, 2.94]]}, {"site": "O1", "mean": -1.16, "tensor": [[-1.24, 0.07, -0.04], [0.1, -1.21, -0.12], [-0.16, -0.13, -1.02]]}, {"site": "O2", "mean": -1.37, "tensor": [[-1.68, 0.26, 0.69], [0.21, -1.03, -0.02], [0.63, -0.03, -1.38]]}, {"site": "O3", "mean": -1.7, "tensor": [[-1.33, -0.1, 0.02], [-0.02, -1.98, 0.33], [0.03, 0.53, -1.8]]}, {"site": "O4", "mean": -1.61, "tensor": [[-1.49, 0.14, 0.1], [0.19, -1.03, 0.18], [0.11, 0.24, -2.31]]}, {"site": "O5", "mean": -1.57, "tensor": [[-1.89, -0.23, 0.55], [-0.27, -1.4, 0.06], [0.57, 0.04, -1.41]]}, {"site": "O6", "mean": -1.55, "tensor": [[-1.84, -0.26, -0.5], [-0.28, -1.46, -0.01], [-0.54, -0.08, -1.35]]}, {"site": "O7", "mean": -1.46, "tensor": [[-1.62, 0.3, 0.46], [0.27, -1.51, -0.46], [0.59, -0.48, -1.27]]}, {"site": "O8", "mean": -1.4, "tensor": [[-1.8, -0.34, -0.47], [-0.33, -1.02, 0.11], [-0.43, 0.11, -1.38]]}, {"site": "O9", "mean": -1.41, "tensor": [[-1.5, 0.28, -0.44], [0.3, -1.49, 0.52], [-0.45, 0.45, -1.25]]}]}, "measured": ["Measured: refractive index 1.5292."], "ground_state": {"method": "r²SCAN+rVV10", "program": "dft", "energy_above_hull_meV_per_atom": 0, "magnetic_order": "none"}, "notes_on_the_results": {"notes": ["Light that passes straight through the layers has indices of 1.500 and 1.531, which differ by 0.031."]}, "run_times": {"this_property": ["HSE06 single point (36 atoms, 12 k-points): 29 s on 16 vCPUs (Intel Xeon).", "HSE06 DFPT permittivity and Born charges with their ground state (36 atoms, 12 k-points, further k-points of its own for the field's response): 2.4 min on 16 vCPUs (Intel Xeon).", "Together these used 46 vCPU-minutes."]}}